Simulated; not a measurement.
{"formula": "LiAmCl4", "space_group": "I4_1/a", "property": "electric field gradients and quadrupole couplings", "method": {"name": "r²SCAN", "program": "dft", "known_error": "In our tests on 74 crystals, none a known magnet or with a U, 83 quadrupole couplings lay typically 10% from the measured ones, but small ones can be far off, and in four salts with nearly degenerate d orbitals Fe's Mössbauer splittings were mostly 1.6 to 3 times too large."}, "notes": ["The gradients are for atoms at rest. Vzz is the tensor's principal value of largest size. A coupling is the size of eQVzz/h, for the isotope's tabulated quadrupole moment Q (Stone, IAEA, INDC(NDS)-0833, 2021).", "Spin–orbit coupling is left out, which can move the gradients at and beside Am. In our tests it moved some heavy elements' by next to nothing, and Bi's in Bi₂Se₃ by over half.", "The gradients are those of the magnetic state, whose order, uneven filling of the orbitals or slight distortion can give a site a gradient or an asymmetry that the structure's symmetry forbids. Where it makes a site's atoms differ, the largest is given. An NQR line leaves out the hyperfine field of that order, which would split it.", "The remaining notes are on the crystal's structure and ground state.", "Nearly all the compounds of Am from which the hull is built are copies of like elements' compounds, so a missing competing phase is likelier than usual.", "A partly filled 5f shell has several states in r²SCAN, and a calculation can end in one that is up to 0.1 eV per atom above the lowest, with another gap and another ranking of the magnetic orders. In our tests against measurement, r²SCAN bound trivalent americium too weakly, by about 0.8 eV for each Am atom, and tetravalent by 0.4. So it can make americium divalent where it really isn't.", "The ground state's moments on americium are the spins alone, without the orbital moments that spin–orbit coupling brings. In trivalent americium, the usual kind, the orbital moment cancels the spin, so americium may really have no moment.", "r²SCAN puts the filled 5f levels of americium too high and the empty ones too low, so the real gap may be much wider than r²SCAN's, as it was by 1.5 to 2 eV in our tests of three dioxides.", "The ground state's two gaps alone don't show whether spin–orbit coupling has inverted the bands.", "With spin–orbit coupling a gap in r²SCAN is usually too narrow, unless the bands are inverted, so it needn't be nearer the real one than the gap without.", "r²SCAN can choose the wrong magnetic order, or give one to a crystal that really has none."], "caution": "The crystal's structure or ground state is in some doubt; see the notes after the results.", "structure": {"origin_choice": 2, "cell": {"a": 6.509, "c": 13.377}, "sites": [["Li", "4a", 0, 0.25, 0.125], ["Am", "4b", 0, 0.25, 0.625], ["Cl", "16f", 0.1738, 0.0243, 0.79]], "relaxed_in": "r²SCAN", "starting_structure": "a guess, made by putting other elements into another crystal's structure, with its cell estimated from like compounds, by learned potentials and a fit to DFT's volumes"}, "values": {"sites": {"Li": {"Vzz_1e21_V_per_m2": 0.068, "asymmetry": 0.0, "isotope": "7Li", "quadrupole_coupling_size_MHz": 0.066, "highest_NQR_line_MHz": 0.033}, "Am": {"Vzz_1e21_V_per_m2": null}, "Cl": {"Vzz_1e21_V_per_m2": -6.09, "asymmetry": 0.37, "Vzz_axis": "at 79° to its shortest bond (to Li)", "isotope": "35Cl", "quadrupole_coupling_size_MHz": 12.0, "highest_NQR_line_MHz": 6.15}}}, "ground_state": {"method": "r²SCAN", "program": "dft", "energy_above_hull_meV_per_atom": 0, "magnetic_order": "ferromagnetic", "kind_of_order_is_decided_in_this_method": false}, "notes_on_the_results": {"notes": ["In 10²¹ V/m², Vzz comes out as −5.36 (asymmetry 0.00) at Am. That isn't given as a value, since the f shell may be partly filled, and this calculation can't be relied on for which of its orbitals are filled.", "By Löwdin's projections, Cl's p orbital along the axis of Vzz holds 1.89 electrons, and the two across it 1.80 each on average. These counts move charge from anions to cations, so they compare only between sites with like neighbours, and to about 0.03 electron. In our tests an imbalance of under 0.2 electron followed the gradient poorly.", "The remaining notes are on the crystal's structure and ground state.", "The magnetic order is undecided, since the lowest states are too close to rank with confidence.", "The gap depends on the order: in r²SCAN and on the same k-points, another state, with opposed spins and no net moment, has a gap that is 0.18 eV wider."]}, "run_times": {"this_property": ["r²SCAN single point with electric field gradients (12 atoms, 128 k-points, spin-polarised): 1.9 min on 4 vCPUs (Intel Xeon).", "r²SCAN single point (12 atoms, 128 k-points, spin-polarised): 1.8 min on 4 vCPUs (Intel Xeon).", "Together these used 14 vCPU-minutes."]}}